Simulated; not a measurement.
{"material": "amorphous Ga₀.₈Nb₀.₂O₁.₇ on monolayer MoS₂", "family": "amorphous insulators on monolayer channels", "design": {"channel": "MoS2", "host": "Ga", "guest": "Nb", "share": 0.2, "nitrogen": 0}, "what": "one periodic stack of amorphous Ga₀.₈Nb₀.₂O₁.₇ and monolayer MoS₂, with two interfaces", "formula": "Ga40Mo12Nb10H8O89S24", "method": "A stack is periodic, with one perfect trigonal prismatic sheet of 12 formula units between the two faces of a film of the insulator. The film was melted and quenched alone by the learned potential PET-MAD, with every mass set to 25 u, and four hydrogens on each face, which extra anions balance (two H₂O in an oxide). Restraints kept it within 21 Å, the anions apart, and each hydrogen on an anion near its face. That potential, with D3's dispersion, laid the sheet on the film and set the stack's height. Then r²SCAN+rVV10 relaxed its atoms for up to about eight steps at Γ, and r²SCAN at one other k-point lined up the sheet and the film's middle by the potentials at their atoms. The insulator's edges are medians over 6 cells of the glass alone, which PET-MAD quenched and r²SCAN relaxed. They are from PBE0 with 1/ε∞ of exact exchange, in one snapshot of PET-MAD's zero-point and 300 K vibrations. The sheet is cut from the 2H crystal, as r²SCAN+rVV10 relaxes that. Its edges are the free sheet's in HSE06, each moved as spin–orbit coupling moves r²SCAN's. The code is our DFT code, but for the crystal, the spin–orbit shifts and the glass's ε∞, which are VASP's.", "check_against_measurements": {"summary": "This method failed its check, against 20 barriers for holes by photoemission on MoS₂ and WS₂ of one or more layers. A change of insulator was 1.31 eV off (root mean square), where 0.5 was allowed and predicting no change gives 1.28. The values were 1.0 eV off, and the worst, one each of TiO₂ and ZnO, 2.5 eV. Three changes of channel on silica were 0.95 eV off, against 0.57. Six conduction edges by internal photoemission were from 0.4 eV too low to 1.4 eV too high. These figures are from before hydrogen was tethered to the anions in the melt. The channel's gap, which the barrier for electrons subtracts, is unchecked, as are the density, the permittivity and the bonds.", "properties": {}}, "caveats": ["The barriers rest on the dipoles of the film's faces, which the potential and the assumed amount of hydrogen set, and the standard errors leave that out. The potential feels no long-range field, and nothing keeps a film unpolarised. So a stack's barriers are for the film's middle, between faces whose own can differ by 2 eV. An insulator that is grown on a sheet may meet it quite differently, and its screening of the sheet's gap isn't included.", "A stack has a gap if r²SCAN gives it over 0.3 eV at its one k-point. The others are averaged in, and the mean is unsound if they are the majority.", "By our own rule, a cell is partly crystallised if its cations' strongest Bragg peak is over half a perfect crystal's. Glassy ones have 0.15 to 0.4 of it, and some lie between.", "The hybrid's gaps of these glasses can miss those of real films by about 2 eV either way. Silica's is 9.9 eV against a measured 8.9 (Afanas'ev and Stesmans, 2000).", "The quick quench leaves defects in some films, such as molecules of water, or silicon with under four anions."], "this_stack": {"electron_barrier_ev": 0.895, "hole_barrier_ev": 2.425, "r2scan_gap_at_one_k_point_ev": 2.115}, "mean_of_all_stacks": {"electron_barrier_ev": 0.733, "hole_barrier_ev": 2.585, "percent_with_a_gap": 100.0}, "partly_crystallised": false, "strongest_bragg_peak_of_the_cations": 0.181, "closest_pair_across_without_hydrogen": {"atoms": "S–O", "angstrom": 2.71}, "hydrogens_on_no_anion": 0, "oxygens_with_two_or_more_hydrogens": 0, "quench_ps": 15.3, "structure_from_learned_potential": {"lattice_angstrom": [[11.0, 0.0, 0.0], [-5.5, 9.526, 0.0], [0.0, 0.0, 26.153]], "sites_fractional": [["Mo", 0.1942, 0.655, 0.0664], ["S", 0.8608, 0.3232, 0.0073], ["S", 0.8594, 0.3199, 0.126], ["Mo", 0.3616, 0.9893, 0.0663], ["S", 0.027, 0.6551, 0.0076], ["S", 0.0295, 0.6568, 0.1267], ["Mo", 0.1954, 0.1563, 0.0665], ["S", 0.8606, 0.8211, 0.0073], ["S", 0.8618, 0.8236, 0.1264], ["Mo", 0.3617, 0.4892, 0.0666], ["S", 0.0278, 0.1558, 0.0071], ["S", 0.0276, 0.1559, 0.1257], ["Mo", 0.5291, 0.8226, 0.0663], ["S", 0.1947, 0.4888, 0.0069], ["S", 0.1949, 0.4891, 0.1259], ["Mo", 0.5289, 0.3219, 0.0671], ["S", 0.1944, 0.989, 0.0072], ["S", 0.1953, 0.9906, 0.1259], ["Mo", 0.6946, 0.6552, 0.0673], ["S", 0.3631, 0.3229, 0.0072], ["S", 0.3617, 0.3227, 0.1262], ["Mo", 0.8602, 0.9886, 0.0665], ["S", 0.5283, 0.6566, 0.0078], ["S", 0.5274, 0.656, 0.1264], ["Mo", 0.694, 0.1549, 0.0662], ["S", 0.3615, 0.822, 0.0069], ["S", 0.3631, 0.822, 0.1245], ["Mo", 0.8621, 0.4885, 0.068], ["S", 0.5281, 0.156, 0.0069], ["S", 0.5285, 0.1546, 0.1262], ["Mo", 0.0282, 0.8224, 0.0669], ["S", 0.6983, 0.4881, 0.0094], ["S", 0.6943, 0.489, 0.1271], ["Mo", 0.0272, 0.3224, 0.0666], ["S", 0.6945, 0.9888, 0.0067], ["S", 0.6945, 0.9895, 0.1259], ["Ga", 0.9072, 0.2811, 0.3498], ["Nb", 0.6199, 0.5819, 0.8613], ["O", 0.4551, 0.8577, 0.6698], ["O", 0.3839, 0.1539, 0.7811], ["O", 0.8746, 0.9872, 0.6663], ["O", 0.5249, 0.9651, 0.2737], ["Ga", 0.5818, 0.055, 0.6718], ["O", 0.4449, 0.3823, 0.4287], ["O", 0.9716, 0.787, 0.4719], ["O", 0.5985, 0.5379, 0.9248], ["Ga", 0.6962, 0.0012, 0.4041], ["O", 0.1712, 0.3422, 0.5979], ["O", 0.4993, 0.7549, 0.5796], ["O", 0.0154, 0.469, 0.336], ["Nb", 0.5396, 0.3322, 0.7751], ["O", 0.4619, 0.8927, 0.7821], ["Nb", 0.4161, 0.8653, 0.5852], ["Ga", 0.8347, 0.6788, 0.5202], ["Ga", 0.3321, 0.4615, 0.7905], ["O", 0.72, 0.2364, 0.5111], ["O", 0.6978, 0.4773, 0.825], ["O", 0.2149, 0.6423, 0.5968], ["Ga", 0.0562, 0.6132, 0.5605], ["Ga", 0.0454, 0.2845, 0.8024], ["Ga", 0.0976, 0.5733, 0.8353], ["O", 0.7059, 0.9579, 0.8206], ["O", 0.4207, 0.6518, 0.4674], ["Ga", 0.7674, 0.3103, 0.4479], ["O", 0.2633, 0.0284, 0.4269], ["Ga", 0.3808, 0.009, 0.2579], ["O", 0.4538, 0.1156, 0.684], ["O", 0.7328, 0.9383, 0.4611], ["O", 0.7846, 0.2537, 0.2973], ["O", 0.025, 0.216, 0.3231], ["O", 0.2235, 0.3406, 0.498], ["O", 0.0121, 0.6569, 0.267], ["Ga", 0.8097, 0.571, 0.6405], ["O", 0.2223, 0.4227, 0.3931], ["O", 0.1166, 0.097, 0.6081], ["Ga", 0.9171, 0.0047, 0.307], ["O", 0.9821, 0.1425, 0.8545], ["O", 0.9074, 0.4986, 0.6784], ["O", 0.823, 0.2046, 0.4101], ["Nb", 0.6539, 0.4872, 0.4171], ["Ga", 0.8455, 0.3112, 0.7071], ["O", 0.9614, 0.4232, 0.5761], ["O", 0.6711, 0.4839, 0.3481], ["O", 0.8245, 0.7815, 0.8542], ["O", 0.0377, 0.7902, 0.3737], ["O", 0.1062, 0.6382, 0.4936], ["Nb", 0.287, 0.9112, 0.8203], ["O", 0.7474, 0.4488, 0.2485], ["O", 0.2, 0.262, 0.2321], ["O", 0.5944, 0.2718, 0.4228], ["Ga", 0.564, 0.789, 0.7895], ["Ga", 0.3408, 0.4627, 0.4518], ["O", 0.1737, 0.0495, 0.7017], ["O", 0.1736, 0.5969, 0.7013], ["Ga", 0.7132, 0.0679, 0.2789], ["O", 0.4232, 0.0239, 0.8682], ["Ga", 0.4154, 0.1923, 0.4477], ["O", 0.0248, 0.3141, 0.6759], ["O", 0.2422, 0.8557, 0.2245], ["O", 0.4505, 0.4217, 0.8276], ["O", 0.6761, 0.7579, 0.7382], ["O", 0.376, 0.5486, 0.6572], ["O", 0.7929, 0.7325, 0.2879], ["Ga", 0.1915, 0.9962, 0.3576], ["O", 0.4407, 0.19, 0.2447], ["Ga", 0.8697, 0.9577, 0.8261], ["Nb", 0.7863, 0.2683, 0.5779], ["Ga", 0.0369, 0.2529, 0.2436], ["Nb", 0.2519, 0.2427, 0.5517], ["Ga", 0.9225, 0.4547, 0.2684], ["O", 0.7479, 0.221, 0.6489], ["O", 0.1811, 0.4661, 0.8247], ["Ga", 0.1629, 0.2405, 0.3714], ["Ga", 0.6229, 0.7587, 0.4752], ["O", 0.9644, 0.9844, 0.7671], ["O", 0.6498, 0.2157, 0.829], ["Nb", 0.2953, 0.0739, 0.6475], ["Ga", 0.563, 0.6325, 0.5845], ["O", 0.6577, 0.6541, 0.4266], ["O", 0.1537, 0.9668, 0.8232], ["O", 0.5356, 0.6897, 0.849], ["Ga", 0.5702, 0.3795, 0.5473], ["O", 0.7005, 0.3958, 0.5952], ["O", 0.375, 0.8661, 0.5158], ["O", 0.9387, 0.4316, 0.8717], ["O", 0.51, 0.9273, 0.3956], ["Ga", 0.5401, 0.6029, 0.6992], ["O", 0.8688, 0.0702, 0.246], ["Ga", 0.026, 0.672, 0.4293], ["Ga", 0.6718, 0.5478, 0.2837], ["O", 0.3103, 0.9487, 0.3239], ["O", 0.013, 0.397, 0.2265], ["Ga", 0.3372, 0.2626, 0.2691], ["Ga", 0.8119, 0.3928, 0.8115], ["O", 0.7046, 0.4963, 0.4969], ["Ga", 0.0822, 0.9805, 0.4575], ["O", 0.8764, 0.147, 0.5785], ["Ga", 0.3391, 0.7633, 0.7229], ["O", 0.2101, 0.7479, 0.859], ["O", 0.7022, 0.097, 0.727], ["O", 0.4596, 0.462, 0.5542], ["O", 0.2095, 0.8113, 0.7506], ["O", 0.3769, 0.2396, 0.6082], ["O", 0.0545, 0.9599, 0.301], ["Ga", 0.1755, 0.0911, 0.7688], ["O", 0.2044, 0.6886, 0.4074], ["Ga", 0.6421, 0.0725, 0.7917], ["O", 0.5665, 0.0439, 0.5938], ["O", 0.9718, 0.5737, 0.7886], ["Ga", 0.0281, 0.6518, 0.7228], ["O", 0.489, 0.4306, 0.7298], ["O", 0.3463, 0.6778, 0.3178], ["O", 0.7576, 0.9881, 0.3373], ["Nb", 0.1939, 0.494, 0.6419], ["Ga", 0.418, 0.8605, 0.3364], ["Ga", 0.2981, 0.7265, 0.4693], ["O", 0.0542, 0.0638, 0.4004], ["O", 0.4103, 0.632, 0.7532], ["O", 0.2867, 0.2024, 0.3376], ["O", 0.9067, 0.3056, 0.7758], ["Ga", 0.9639, 0.7631, 0.3086], ["O", 0.9244, 0.6648, 0.5794], ["O", 0.8558, 0.4968, 0.423], ["Ga", 0.2016, 0.5652, 0.3575], ["O", 0.6977, 0.3471, 0.7426], ["O", 0.6572, 0.6169, 0.6424], ["O", 0.1901, 0.2711, 0.7733], ["O", 0.7045, 0.7319, 0.5346], ["Nb", 0.9889, 0.1504, 0.631], ["O", 0.4188, 0.2245, 0.5162], ["O", 0.9167, 0.7277, 0.6945], ["O", 0.2697, 0.9138, 0.6126], ["Ga", 0.8662, 0.8588, 0.713], ["O", 0.4815, 0.4653, 0.2675], ["O", 0.1405, 0.0762, 0.5162], ["H", 0.4428, 0.5269, 0.2715], ["H", 0.6718, 0.3513, 0.2474], ["H", 0.1053, 0.7202, 0.2501], ["H", 0.2814, 0.8199, 0.1997], ["H", 0.9124, 0.4459, 0.9054], ["H", 0.9052, 0.7702, 0.8479], ["H", 0.9367, 0.1615, 0.8826], ["H", 0.5124, 0.1145, 0.8634]]}, "structure_after_r2scan": {"lattice_angstrom": [[11.0, 0.0, 0.0], [-5.5, 9.526, 0.0], [0.0, 0.0, 26.153]], "sites_fractional": [["Mo", 0.2227, 0.6763, 0.0646], ["S", 0.8893, 0.3446, 0.0048], ["S", 0.887, 0.341, 0.1239], ["Mo", 0.3888, 0.0104, 0.0646], ["S", 0.0557, 0.6768, 0.0054], ["S", 0.0569, 0.6769, 0.125], ["Mo", 0.2224, 0.1769, 0.0653], ["S", 0.8895, 0.8431, 0.0052], ["S", 0.8893, 0.844, 0.1248], ["Mo", 0.3893, 0.5098, 0.0647], ["S", 0.0559, 0.1768, 0.0051], ["S", 0.0543, 0.1768, 0.1245], ["Mo", 0.5566, 0.8434, 0.0643], ["S", 0.2227, 0.51, 0.0048], ["S", 0.2226, 0.5096, 0.1244], ["Mo", 0.556, 0.3434, 0.065], ["S", 0.2219, 0.0103, 0.0052], ["S", 0.223, 0.011, 0.1249], ["Mo", 0.7228, 0.6767, 0.065], ["S", 0.3884, 0.3422, 0.0055], ["S", 0.3897, 0.3437, 0.1249], ["Mo", 0.8888, 0.01, 0.0647], ["S", 0.5564, 0.6771, 0.0053], ["S", 0.5558, 0.6769, 0.1246], ["Mo", 0.7216, 0.176, 0.0638], ["S", 0.3889, 0.8433, 0.0047], ["S", 0.3912, 0.8436, 0.1233], ["Mo", 0.8899, 0.5103, 0.0656], ["S", 0.5547, 0.177, 0.0045], ["S", 0.5563, 0.1761, 0.1243], ["Mo", 0.0563, 0.8438, 0.0652], ["S", 0.7253, 0.5102, 0.0063], ["S", 0.7223, 0.5102, 0.125], ["Mo", 0.0557, 0.3436, 0.0646], ["S", 0.723, 0.0096, 0.0043], ["S", 0.722, 0.0103, 0.1241], ["Ga", 0.9099, 0.2846, 0.3501], ["Nb", 0.6059, 0.5679, 0.8617], ["O", 0.4385, 0.8507, 0.6706], ["O", 0.3687, 0.1462, 0.7812], ["O", 0.8654, 0.9804, 0.6672], ["O", 0.5293, 0.9659, 0.2741], ["Ga", 0.5676, 0.0484, 0.6722], ["O", 0.4395, 0.3794, 0.4293], ["O", 0.9668, 0.7855, 0.472], ["O", 0.5775, 0.5138, 0.924], ["Ga", 0.7005, 0.0046, 0.404], ["O", 0.1602, 0.335, 0.5981], ["O", 0.4903, 0.7513, 0.5809], ["O", 0.0163, 0.473, 0.3367], ["Nb", 0.5233, 0.3234, 0.7727], ["O", 0.4464, 0.8799, 0.783], ["Nb", 0.4038, 0.8589, 0.5865], ["Ga", 0.8289, 0.6775, 0.5204], ["Ga", 0.3119, 0.4515, 0.7919], ["O", 0.7191, 0.2392, 0.5124], ["O", 0.6788, 0.4608, 0.8243], ["O", 0.2065, 0.6403, 0.5981], ["Ga", 0.0474, 0.6104, 0.562], ["Ga", 0.0287, 0.2704, 0.8041], ["Ga", 0.0789, 0.5599, 0.838], ["O", 0.6927, 0.9426, 0.8196], ["O", 0.4173, 0.6519, 0.4683], ["Ga", 0.7647, 0.3101, 0.4487], ["O", 0.2586, 0.0269, 0.4269], ["Ga", 0.3842, 0.0068, 0.2571], ["O", 0.4413, 0.1111, 0.6848], ["O", 0.7364, 0.9372, 0.46], ["O", 0.7896, 0.2552, 0.2967], ["O", 0.0303, 0.2219, 0.3235], ["O", 0.2182, 0.3422, 0.4985], ["O", 0.0165, 0.6605, 0.2664], ["Ga", 0.7994, 0.5657, 0.6414], ["O", 0.2231, 0.4254, 0.3937], ["O", 0.1082, 0.0901, 0.6076], ["Ga", 0.9262, 0.0139, 0.3086], ["O", 0.9687, 0.1269, 0.8554], ["O", 0.8928, 0.4899, 0.6803], ["O", 0.8232, 0.2076, 0.4103], ["Nb", 0.6495, 0.4849, 0.4171], ["Ga", 0.831, 0.3016, 0.7086], ["O", 0.9584, 0.4218, 0.5809], ["O", 0.6629, 0.4798, 0.3481], ["O", 0.8112, 0.767, 0.8553], ["O", 0.0371, 0.7902, 0.3736], ["O", 0.0954, 0.6303, 0.4949], ["Nb", 0.2714, 0.8976, 0.822], ["O", 0.752, 0.449, 0.2493], ["O", 0.2035, 0.2619, 0.2324], ["O", 0.5911, 0.271, 0.424], ["Ga", 0.5477, 0.7741, 0.7904], ["Ga", 0.3395, 0.4629, 0.4529], ["O", 0.1613, 0.0465, 0.7016], ["O", 0.1593, 0.5883, 0.7017], ["Ga", 0.7179, 0.0691, 0.2787], ["O", 0.409, 0.0142, 0.8682], ["Ga", 0.4107, 0.1909, 0.4479], ["O", 0.0138, 0.3059, 0.6763], ["O", 0.2524, 0.8512, 0.2222], ["O", 0.4377, 0.4139, 0.8237], ["O", 0.6599, 0.7454, 0.7379], ["O", 0.3612, 0.5413, 0.6574], ["O", 0.793, 0.7299, 0.2881], ["Ga", 0.194, 0.9966, 0.357], ["O", 0.442, 0.187, 0.2444], ["Ga", 0.8556, 0.9425, 0.8274], ["Nb", 0.7815, 0.2664, 0.5798], ["Ga", 0.0417, 0.2557, 0.243], ["Nb", 0.2437, 0.24, 0.5516], ["Ga", 0.9287, 0.4586, 0.2682], ["O", 0.7344, 0.2162, 0.6497], ["O", 0.1628, 0.4524, 0.8272], ["Ga", 0.1674, 0.2442, 0.3718], ["Ga", 0.6198, 0.7589, 0.4747], ["O", 0.9498, 0.9719, 0.768], ["O", 0.6397, 0.1979, 0.8315], ["Nb", 0.2835, 0.0703, 0.6475], ["Ga", 0.5562, 0.6312, 0.5838], ["O", 0.6531, 0.6514, 0.4271], ["O", 0.1404, 0.9565, 0.8239], ["O", 0.5213, 0.6762, 0.8501], ["Ga", 0.5634, 0.3767, 0.5476], ["O", 0.6934, 0.3931, 0.5959], ["O", 0.3628, 0.8596, 0.5172], ["O", 0.9198, 0.4194, 0.8728], ["O", 0.5149, 0.9342, 0.3957], ["Ga", 0.5251, 0.592, 0.6981], ["O", 0.8753, 0.0736, 0.2466], ["Ga", 0.0213, 0.671, 0.4294], ["Ga", 0.6729, 0.5459, 0.2835], ["O", 0.3111, 0.948, 0.3231], ["O", 0.0228, 0.4029, 0.2274], ["Ga", 0.3403, 0.2612, 0.2689], ["Ga", 0.7933, 0.3767, 0.8128], ["O", 0.6995, 0.4946, 0.4976], ["Ga", 0.0755, 0.9789, 0.4563], ["O", 0.868, 0.1433, 0.5801], ["Ga", 0.324, 0.754, 0.7238], ["O", 0.1931, 0.7348, 0.8606], ["O", 0.6878, 0.0841, 0.7267], ["O", 0.4535, 0.4604, 0.5535], ["O", 0.1936, 0.8003, 0.7524], ["O", 0.3686, 0.2363, 0.6078], ["O", 0.057, 0.9609, 0.301], ["Ga", 0.1629, 0.0809, 0.7696], ["O", 0.2001, 0.687, 0.4091], ["Ga", 0.6293, 0.0588, 0.7919], ["O", 0.554, 0.0377, 0.5953], ["O", 0.9556, 0.5598, 0.7902], ["Ga", 0.0125, 0.6408, 0.725], ["O", 0.4779, 0.4173, 0.7247], ["O", 0.3475, 0.6813, 0.3193], ["O", 0.763, 0.9915, 0.3377], ["Nb", 0.1789, 0.4862, 0.6421], ["Ga", 0.4222, 0.8644, 0.337], ["Ga", 0.2877, 0.7181, 0.4717], ["O", 0.0524, 0.0667, 0.3995], ["O", 0.3933, 0.6193, 0.7539], ["O", 0.2886, 0.2025, 0.3377], ["O", 0.8923, 0.2928, 0.7766], ["Ga", 0.9651, 0.7646, 0.3081], ["O", 0.9155, 0.6615, 0.5804], ["O", 0.8509, 0.4964, 0.4231], ["Ga", 0.2022, 0.5679, 0.3584], ["O", 0.6853, 0.3329, 0.7444], ["O", 0.6473, 0.6124, 0.642], ["O", 0.174, 0.2602, 0.7741], ["O", 0.6988, 0.7314, 0.5346], ["Nb", 0.9806, 0.1429, 0.6321], ["O", 0.4126, 0.2226, 0.5162], ["O", 0.904, 0.7196, 0.6957], ["O", 0.2579, 0.9108, 0.6126], ["Ga", 0.8509, 0.8489, 0.7138], ["O", 0.4839, 0.4622, 0.2659], ["O", 0.132, 0.0763, 0.5149], ["H", 0.445, 0.5239, 0.2639], ["H", 0.6783, 0.3505, 0.2483], ["H", 0.1092, 0.7225, 0.2491], ["H", 0.2972, 0.8047, 0.2062], ["H", 0.8955, 0.4167, 0.9085], ["H", 0.8933, 0.7567, 0.8508], ["H", 0.9416, 0.1475, 0.888], ["H", 0.503, 0.1013, 0.8632]]}, "definitions": "The barrier for holes is the channel's valence edge less the insulator's, and that for electrons is the insulator's conduction edge less the channel's. By our own rule, the glass's valence edge passes over one filled level for every 20 anions, which in oxides usually puts it 0.2 to 0.7 eV under the highest, and with nitrogen can put it further. Its conduction edge passes over up to as many empty levels that are spread over fewer than ten atoms.", "run_times": ["r²SCAN and HSE06 on the channel in our DFT code, 2 runs (3 to 12 atoms): 8 to 30 s each on 16 vCPUs (AMD EPYC, Intel Xeon).", "melt, quench and vibrations of the glass with PET-MAD, 6 runs (119 atoms): 2,538 to 2,994 s each on 4 vCPUs (AMD EPYC).", "r²SCAN relaxation of the glass in our DFT code, 6 runs (119 atoms): 226 to 784 s each on 16 vCPUs (AMD EPYC).", "levels of the glass in our DFT code, once with HSE06 and twice with dielectric-dependent PBE0, 6 runs (119 atoms): 378 to 863 s each on 16 vCPUs (AMD EPYC, Intel Xeon).", "melt and quench of the film with PET-MAD, 16 runs (147 atoms): 2,465 to 3,676 s each on 4 vCPUs (AMD EPYC).", "relaxation of the sheet on the film with PET-MAD and D3, 16 runs (183 atoms): 520 to 2,591 s each on 4 vCPUs (AMD EPYC).", "r²SCAN+rVV10 relaxation of the stack in our DFT code, 16 runs (183 atoms): 68 to 281 s each on 16 vCPUs (AMD EPYC, Intel Xeon)."]}